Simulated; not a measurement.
{"formula": "SrLaScO4", "space_group": "Cmc2_1", "property": "effective masses", "method": {"name": "r²SCAN without spin–orbit coupling or phonons, as the bare bands' conductivity masses, averaged over each edge's carriers at 300 K", "program": "The DFT code and BoltzTraP2 26.3.1", "known_error": "In our tests against HSE06 with spin–orbit coupling, r²SCAN's mean masses were 8% off for the electrons of 12 semiconductors and 13% off for the holes of nine, which were mostly too light."}, "notes": ["A carrier's mass is the harmonic mean over directions.", "The distance to the next band is the least at one k-point, among the states within 0.1 eV of the edge.", "Coordinates of k are in the reciprocal axes of the conventional cell.", "The remaining notes are on the crystal's structure and ground state.", "The gap in r²SCAN is typically 20 to 30% too narrow, by our tests."], "values": {"electron_mass_mₑ": 0.99, "electron_masses_by_direction_mₑ": {"along c": 0.61, "along a": 0.86, "along b": 4.3}, "electron_density_of_states_mass_mₑ": 1.2, "effective_density_of_conduction_states_at_300_K_per_cm3": 3.3e+19, "conduction_bottom_at": "zone-boundary point k = (0, 1, 0)", "distance_to_the_next_conduction_band_eV": 0.2, "hole_mass_mₑ": 1.5, "hole_masses_by_direction_mₑ": {"along a": 0.78, "along c": 1.6, "along b": 24}, "hole_density_of_states_mass_mₑ": 2.5, "effective_density_of_valence_states_at_300_K_per_cm3": 9.9e+19, "valence_top_at": "zone-boundary point k = (0, 1, 0)", "distance_to_the_next_valence_band_eV": 0.04}, "structure": {"cell": {"a": 5.686, "b": 12.434, "c": 5.841}, "sites": [["Sr", "4a", 0, 0.1052, 0], ["La", "4a", 0, 0.3916, 0.0285], ["Sc", "4a", 0, 0.2463, 0.5162], ["O", "4a", 0, 0.0832, 0.5735], ["O", "4a", 0, 0.4274, 0.4333], ["O", "8b", 0.2462, 0.2704, 0.7685]], "relaxed_in": "r²SCAN", "starting_structure": "a calculated one from the Materials Project"}, "ground_state": {"method": "r²SCAN", "program": "dft", "energy_above_hull_meV_per_atom": 33, "magnetic_order": "none"}, "run_times": {"this_property": ["r²SCAN single point with band energies (14 atoms, 48 k-points, bands at 60 k-points): 28 s on 4 vCPUs (AMD EPYC).", "r²SCAN single point with band energies, 4 runs (14 atoms, 48 k-points): from 22 s (bands at 249 k-points) to 32 s (bands at 320 k-points) on 16 vCPUs (AMD EPYC), summing to 1.8 min.", "BoltzTraP2, band interpolation and Boltzmann transport (14 atoms, 8 bands, 527 irreducible k-points): 6 s on 4 vCPUs (Intel Xeon).", "Together these used 32 vCPU-minutes."]}}